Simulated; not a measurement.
{"formula": "C10H10Cl4MnN2", "space_group": "C2/c", "property": "relaxed structure and formation energy", "method": {"name": "r²SCAN+rVV10", "program": "dft", "known_error": "On molecular and organic crystals with hydrogen in our tests, none with a Hubbard U, it put 14 formation energies 0.1 eV per atom below their measured enthalpies, and made volumes 5% too small, on average. Its competing phases and elements may have used any of our builds. Put on one zero, their energies agreed within 0.13 meV per atom in nine of ten, but about one magnetic run in fifty ended in another state."}, "notes": ["The hull is built from a list of measured and predicted phases of these elements, in the same method. Most of those were relaxed by a learned potential and then loosely by DFT, which in a few left the potential's cell as it was.", "In our tests the cohesive energies of 22 transition metals missed by 0.4 eV per atom on average, and a compound carries its elements' errors in proportion.", "The formation energy leaves out zero-point energy, which matters with so much hydrogen, and in our tests those of compounds rich in N–H bonds lay 0.06 to 0.19 eV per atom below their measured enthalpies.", "An organic compound can lie far above the hull and still keep, since its bonds change only over high barriers.", "The groups are judged by their atoms' distances, and leave out bonds to metals.", "A label such as H1 counts that element's sites, in the structure's order.", "The formation energy is relative to N₂ molecules, H₂ molecules, antiferromagnetic δ-Mn (lower in r²SCAN+rVV10 than its usual form), graphite and Cl₂ molecules.", "Our list of phases has no other structure of this formula, so none was compared.", "Without a U, the gap in r²SCAN+rVV10 of a compound with moments on an open d shell can be several times too narrow.", "r²SCAN+rVV10 can choose the wrong magnetic order, or give one to a crystal that really has none."], "caution": "Some of these results are doubtful; see the notes after them.", "structure": {"cell": {"a": 15.368, "b": 12.605, "c": 6.797, "beta": 114.12}, "sites": [["N", "8f", 0.2316, 0.0842, 0.1419], ["H", "8f", 0.0501, 0.2485, 0.9069], ["H", "8f", 0.0754, 0.0899, 0.3258], ["H", "8f", 0.2165, 0.2437, 0.1862], ["H", "8f", 0.1994, 0.4132, 0.7415], ["H", "8f", 0.2422, 0.0769, 0.6005], ["Mn", "4e", 0, 0.419, 0.25], ["C", "8f", 0.0487, 0.0801, 0.835], ["C", "8f", 0.0891, 0.1747, 0.9395], ["C", "8f", 0.1028, 0.0132, 0.3958], ["C", "8f", 0.1812, 0.1744, 0.0949], ["C", "8f", 0.1952, 0.0088, 0.5488], ["Cl", "8f", 0.0998, 0.4394, 0.0233], ["Cl", "8f", 0.1115, 0.2831, 0.4825]], "relaxed_in": "r²SCAN+rVV10", "before_relaxation": {"source": "a measured one from the Crystallography Open Database", "space_group": "C2/c", "cell": {"a": 15.526, "b": 12.66, "c": 6.914, "beta": 114.9}, "sites": [["N", "8f", 0.2314, 0.0829, 0.1428], ["H", "8f", 0.0535, 0.2363, 0.905], ["H", "8f", 0.0763, 0.0792, 0.3323], ["H", "8f", 0.2087, 0.2361, 0.1679], ["H", "8f", 0.2094, 0.4154, 0.7609], ["H", "8f", 0.2323, 0.0717, 0.5885], ["Mn", "4e", 0, 0.4197, 0.25], ["C", "8f", 0.049, 0.0789, 0.8354], ["C", "8f", 0.0893, 0.1727, 0.9403], ["C", "8f", 0.103, 0.0137, 0.3964], ["C", "8f", 0.1811, 0.1726, 0.0951], ["C", "8f", 0.1947, 0.0093, 0.5491], ["Cl", "8f", 0.0997, 0.4388, 0.0245], ["Cl", "8f", 0.1123, 0.2844, 0.4827]]}}, "values": {"formation_energy_eV_per_atom": -0.343, "energy_above_hull_meV_per_atom": 181, "cohesive_energy_eV_per_atom": 4.74, "band_gap_eV": 0.71, "gap_is_direct": true, "least_direct_gap_eV": 0.71, "density_g_per_cm3": 1.96, "volume_Å3_per_atom": 11.13, "magnetic_order": "antiferromagnetic", "kind_of_order_is_decided_in_this_method": false, "net_moment_μB_per_formula_unit": 0.0, "covalent_groups_of_non_metals_per_formula_unit": {"C10H10N2": 1}, "dimensions_of_bonding": 1, "is_polar": false, "nearest_neighbours_Å": {"N–H": 1.03, "H–C": 1.08, "C–C": 1.38, "H–Cl": 2.38, "Mn–Cl": 2.48}, "neighbours": {"N": "1 H at 1.03 Å and 2 C at 1.34 Å (C–N–C 123°)", "H1, H2, H3 and H5": "1 C at 1.08 Å", "H4": "1 N at 1.03 Å, facing 1 Cl at 2.38 Å (N–H···Cl 133°)", "Mn": "6 Cl (2 at 2.48, 2 at 2.58 and 2 at 2.59 Å) [MnCl₆ octahedron, angles 80 to 96°]", "C1": "3 C (2 at 1.40 and 1 at 1.47 Å)", "C2 and C3": "1 H at 1.08 Å and 2 C at 1.38 to 1.40 Å (C–C–C 119 to 120°)", "C4 and C5": "1 H at 1.08 Å, 1 N at 1.34 Å and 1 C at 1.38 Å (N–C–C 120°)", "Cl1": "2 H at 2.48 and 2.55 Å (bonded to other atoms) and 2 Mn at 2.58 and 2.59 Å (Mn–Cl–Mn 100°)", "Cl2": "1 H at 2.38 Å (bonded to another atom) and 1 Mn at 2.48 Å"}, "shortest_distances_of_other_pairs_Å": {"Mn–Mn": 3.97}, "lowest_mixture_of_other_formulas": [{"formula": "C", "share_of_atoms": 0.352}, {"formula": "NH4MnCl3", "space_group": "P2_1/c", "share_of_atoms": 0.333, "formation_energy_eV_per_atom": -1.03, "structure_is_from": "Alexandria"}, {"formula": "NH4Cl", "space_group": "P-43m", "share_of_atoms": 0.222, "formation_energy_eV_per_atom": -0.706, "structure_is_from": "the Materials Project"}, {"formula": "CH4", "space_group": "I-43m", "share_of_atoms": 0.093, "formation_energy_eV_per_atom": -0.258, "structure_is_from": "the Materials Project"}], "energy_above_that_mixture_meV_per_atom": 181}, "measured": ["The calculation began from the structure of COD 7110728 (doi:10.1039/a907681f).", "Measured: volume 11.41 Å³/atom (173 K, diffraction)."], "notes_on_the_results": {"notes": ["DFT reaches this structure both by itself and after a learned potential has taken the relaxation's first steps. No distortion of lower symmetry was looked for, except any that an order of spins or orbitals brings, so the crystal may be unstable against one.", "The lowest orders that were compared lie within 1 meV per magnetic atom of each other, so in this method the crystal would order only below about 10 K, if at all, unless other pairs of spins couple more strongly.", "Through its 6 Cl, Mn shares edges with 2 Mn. That count leaves out N and C.", "The strongest bonds, judged by their lengths, form chains and separate C₁₀H₁₀N₂ groups, and the shortest contact between those is H–Cl at 2.38 Å. Between atoms other than H it is N–Cl at 3.18 Å.", "The magnetic order is undecided, since the lowest states are too close to rank with confidence.", "The gap depends on the order: in r²SCAN+rVV10 and on the same k-points, another state, with a net moment of 5.0 μB per formula unit, has a gap that is 0.06 eV narrower.", "The band gap is direct, at a point near k = (0.93, 0, −0.32). The valence bands are as high at the zone-boundary point k = (1, 0, −0.5), to within 0.01 eV. Here k is in the reciprocal axes of the conventional cell."]}, "run_times": {"relaxation_and_ground_state": ["The learned potential PET-OMat, first guess at the structure, which DFT may not use (54 atoms): 22 s on 4 vCPUs (AMD EPYC).", "r²SCAN+rVV10 single point, 16 runs (spin-polarised): from 10 s (54 atoms, 40 k-points, light settings) to 55 s (54 atoms, 96 k-points) on 16 vCPUs (AMD EPYC), summing to 7.6 min.", "r²SCAN+rVV10 relaxation, 5 runs (54 atoms, spin-polarised): from 19 s (36 k-points, 2 steps) to 2.2 min (75 k-points, 15 steps) on 16 vCPUs (AMD EPYC), summing to 4.3 min.", "r²SCAN+rVV10 single point with band energies, 3 runs (54 atoms, 75 k-points, spin-polarised): from 72 s (bands at 34 k-points) to 2.3 min (bands at 110 k-points) on 16 vCPUs (AMD EPYC), summing to 5.0 min.", "Together these used 4.5 vCPU-hours."]}}